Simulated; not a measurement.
{"fragment": "RuF3", "formula": "RuF3", "face": "RuAl(100)", "about": "Part of a network of reactions for the thermal atomic layer deposition of RuAl on itself. The slab was cut from the crystal at rev-vdW-DF2's lattice (a = 2.993 Å), and is 8.8 Å thick, with its lowest 57% of atoms held and Al outermost. In rev-vdW-DF2 it had the lowest surface energy of 8 endings of 5 low-index faces that aren't polar, each in its smallest cell, at chemical potentials midway between those of the film's equilibria with its two neighbouring solids. In rev-vdW-DF2's tests of this slab with Cl, CO and an adatom, a finer k-mesh than the energies' moved an energy of adsorption by up to 0.02 eV (0.9%), a wider cell (where the site was the same) by 0.02 eV (0.9%), and more held layers by 0.02 eV (1.2%), where the percentages are of those energies' mean size.", "method": "Plane-wave PAW DFT. rev-vdW-DF2 made the structures and vibrations, from starts that learned potentials proposed, and r²SCAN+rVV10, optB88-vdW and RPBE are single points on those structures. optB88-vdW is close kin to rev-vdW-DF2, so their agreement shows little, and RPBE has no dispersion, so it binds large fragments too weakly. A star marks what is adsorbed. Each fragment is alone in its cell on a clean face, where a film that grows is crowded and rough. Energies are electronic, with no zero-point energy unless they say so. The slab is Al48Ru36, with its lowest 48 atoms held, in a cell of 1.07 nm² by 25 Å, with a dipole correction. Its k-mesh is 2×2 shifted for structures and 3×3 for energies, which are extrapolated from a Gaussian smearing of 0.2 eV. Each energy had a search for lower electronic states. rev-vdW-DF2's also tested for a magnet, and the other methods have spin only where it found one. Free molecules and solids were relaxed in rev-vdW-DF2 too, in cells and meshes of their own, and each method has one cutoff for them and the slab. Atoms count as bonded within 1.22 times the sum of their covalent radii plus 0.1 Å, and hollows of different stacking aren't told apart. Wavenumbers are with the slab held still, so by the reduced mass the stretch of a bond to one of its atoms is too low, by up to about half where that atom is much the lighter.", "search": "The learned potential PET-MAD relaxed 112 starts, which were made by docking it at random sites. It then tried 64 changes to the lowest. Another learned potential relaxed 144 more starts. DFT relaxed 2 of the proposed structures.", "known_errors": ["Against 9 binding energies of H, O and small molecules on Ru, Rh and Ir, derived from measurements, the mean absolute error was 0.33 eV (29% of the mean size) in rev-vdW-DF2, 0.49 (43%) in r²SCAN+rVV10, 0.33 (29%) in optB88-vdW and 0.29 (25%) in RPBE. In rev-vdW-DF2, all of them were too strong. RPBE's error is mostly that of NH₃ and two alkanes, which it binds too weakly or not at all. In rev-vdW-DF2, 7 differences between them of over 0.2 eV (0.61 on average) were 25% off, and 100% had the right sign. So rev-vdW-DF2 missed our pass mark (0.2 eV and 25%, with differences under 50% off and 85% right in sign). Trends between faces are barely tested. No measured case had a halogen, a precursor or a large ligand, or was on Mo or a compound.", "In all 26 whole reactions that were checked against tabulated enthalpies (of metal halides, carbonyls and RuO₄), all four methods put the way from the gaseous precursor to the film too far uphill, by a mean 1.6 to 1.9 eV a molecule (47% to 57% of the mean size). Their spread doesn't show this error, and how it's shared among the steps is unknown.", "A random 75 early fragments were searched again, about three times as hard and from another seed. In rev-vdW-DF2 that found a state over 0.1 eV lower (3% of a mean formation energy) in 6 of them, by at most 0.8 eV. The larger ones among them had had about 50 to 65 starts on PET-MAD, where later ones have 112."], "first_starts_that_became_something_else_on_PET-MAD": {"RuF2* + F*": 84, "Ru* + 3 F*": 8, "RuF* + 2 F*": 4}, "adsorption_energy_eV": {"reaction": "RuF3(g) → RuF3*", "unpaired_electrons_in_the_gas": 3, "rev-vdW-DF2": -6.58, "r²SCAN+rVV10": -6.31, "optB88-vdW": -6.68, "RPBE": -5.61, "range": "1.07 eV, 17% of their mean size (0.37 eV without RPBE)", "signs": "agree"}, "formation_energy_eV": {"reaction": "Ru(solid) + 3 HF(g) → RuF3* + 1.5 H2(g)", "rev-vdW-DF2": -2.14, "r²SCAN+rVV10": -2.29, "optB88-vdW": -2.57, "RPBE": -1.84, "range": "0.73 eV, 33% of their mean size (0.43 eV without RPBE)", "signs": "agree"}, "desorption": {"about": "Whole, by detailed balance with an ideal gas, assuming that every collision sticks with no barrier, on 15 sites a nm². It may react sooner. The adsorbate's atoms vibrate harmonically on a rigid slab, with imaginary modes and those under 50 cm⁻¹ raised to that, which understates the entropy of what is loosely bound.", "°C": [200, 300, 400], "rev-vdW-DF2_zero_point_change_on_adsorbing_eV": 0.06, "free_energy_of_adsorption_at_10_Pa_eV": {"rev-vdW-DF2": [-5.05, -4.74, -4.44], "r²SCAN+rVV10": [-4.78, -4.47, -4.17], "optB88-vdW": [-5.15, -4.84, -4.54], "RPBE": [-4.08, -3.77, -3.47]}, "log10_rate_constant_per_s": {"rev-vdW-DF2": [-49.9, -37.9, -29.5], "r²SCAN+rVV10": [-47.1, -35.5, -27.5], "optB88-vdW": [-51.0, -38.8, -30.3], "RPBE": [-39.6, -29.4, -22.3], "range": [11.4, 9.4, 8.0], "range_without_RPBE": [3.9, 3.3, 2.8]}}, "in_rev-vdW-DF2": {"bonded": "Ru to 4 Al and 1 Ru; F to 1 Al (×2)", "bonds_to_the_slab_Å": {"Ru1–Al(s)": [2.53, 2.53, 2.64, 2.64], "Ru1–Ru(s)": [3.09], "F2–Al(s)": [1.77], "F4–Al(s)": [1.77]}, "own_bonds_Å": {"Ru1–F2": 2.13, "Ru1–F3": 1.9, "Ru1–F4": 2.13}, "bader_charge_e": -2.62, "bader_charges_e": {"Ru1": -0.37, "F2": -0.82, "F3": -0.6, "F4": -0.82}, "work_function_eV": {"clean": 3.36, "with_it": 5.17}, "d_band_centre_of_the_bonded_atoms_when_clean_eV": -1.24, "largest_move_of_a_slab_atom_Å": 0.22, "wavenumbers_cm-1": "59 79 108 137 179 180 197 338 345 475 475 580", "structure_Å": "Ru1 0.00 0.00 1.74; F2 2.08 0.42 1.91; F3 0.00 0.00 3.64; F4 -2.08 -0.42 1.91; Ru(s) 0.00 0.00 -1.34; Al(s) -0.39 1.95 0.18; Al(s) 2.06 0.41 0.14; Al(s) -2.06 -0.41 0.14; Al(s) 0.39 -1.95 0.18"}, "doubts": ["Some of these results are doubtful; see the notes after them."], "notes_on_the_results": {"doubts": ["In DFT 1 of its 2 starts didn't stay whole, and the lowest of those became RuF2* + F*, so this minimum may be a high and short-lived one, whose energy is no guide to how strongly the face binds it."]}, "run_times": ["a search for a fragment's poses with the learned potential PET-MAD (88 atoms): 507 s on 16 vCPUs (Intel Xeon).", "relaxations with a learned potential, and not DFT (88 atoms): 18 s on one shared H100.", "rev-vdW-DF2 relaxation of a slab, 3 runs (84 to 88 atoms): 28 to 129 s each on 16 vCPUs (AMD EPYC, Intel Xeon).", "rev-vdW-DF2 single point on a slab, with a search for lower electronic states, 3 runs (84 to 88 atoms): 19 to 1,551 s each on 16 vCPUs (AMD EPYC, Intel Xeon).", "r²SCAN+rVV10 single point on a slab, with a search for lower electronic states, 2 runs (84 to 88 atoms): 89 to 272 s each on 16 vCPUs (AMD EPYC, Intel Xeon).", "optB88-vdW single point on a slab, with a search for lower electronic states, 2 runs (84 to 88 atoms): 42 to 56 s each on 16 vCPUs (AMD EPYC, Intel Xeon).", "RPBE single point on a slab, with a search for lower electronic states, 2 runs (84 to 88 atoms): 21 to 39 s each on 16 vCPUs (AMD EPYC).", "rev-vdW-DF2 force constants of an adsorbate by finite differences in the DFT code (88 atoms): 310 s on 16 vCPUs (AMD EPYC)."]}